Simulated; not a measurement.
{"formula": "MoO2Br2", "space_group": "Pmm2", "property": "band gap", "method": {"name": "HSE06, without phonons or spin–orbit coupling, but for the values that name the coupling", "program": "dft", "known_error": "We have no test on such crystals, and in our tests on other compounds of early transition metals HSE06 was usually wider than the measured gap, mostly an edge of absorption, by 0.4 to 1.0 eV."}, "notes": ["HSE06's band edges were sought on its k-mesh, at points where the ground state's bands lie at or near their edges, and where its own levels pointed to a narrower gap. So a place that symmetry doesn't fix is usually taken from those bands, and is only rough.", "Coordinates of k are in the reciprocal axes of the conventional cell."], "structure": {"cell": {"a": 3.708, "b": 8.442, "c": 3.98}, "sites": [["Mo", "1a", 0, 0, 0], ["O", "1a", 0, 0, 0.4276], ["O", "1c", 0.5, 0, 0.9271], ["Br", "2g", 0, 0.2884, 0.9016]], "relaxed_in": "r²SCAN+rVV10", "starting_structure": "a calculated one from the Alexandria database"}, "values": {"band_gap_eV": 1.47, "gap_type": "indirect", "valence_top_at": "zone-boundary point k = (0, 0.5, 0.5)", "conduction_bottom_at": "near k = (0.1, 0.5, 0)", "least_direct_gap_eV": 1.54, "least_direct_gap_at": "zone-boundary point k = (0, 0.5, 0.5)", "band_gap_with_spin_orbit_eV": 1.42}, "ground_state": {"method": "r²SCAN+rVV10", "program": "dft", "energy_above_hull_meV_per_atom": 33, "band_gap_eV": 1.03, "magnetic_order": "none"}, "notes_on_the_results": {"notes": ["The gap with spin–orbit coupling is HSE06's, less the 0.05 eV that the coupling takes from the gap in r²SCAN on this structure.", "The remaining notes are on the crystal's structure and ground state.", "The crystal lies 33 meV per atom above another structure of this formula, one from the Materials Project in space group Cc."]}, "run_times": {"this_property": ["HSE06 single point with band energies (5 atoms, 120 k-points, bands at 4 k-points): 14 s on 16 vCPUs (Intel Xeon).", "r²SCAN single point, 2 runs (5 atoms): 7 s (72 k-points) and 11 s (294 k-points) on 4 vCPUs (Intel Xeon).", "r²SCAN single point with band energies, 4 runs (5 atoms, 72 k-points): from 8 s (bands at 10 k-points) to 14 s (bands at 122 k-points) on 4 vCPUs (Intel Xeon), summing to 43 s.", "r²SCAN+SOC single point with band energies (5 atoms, 72 k-points, with a search for the band edges over many further k-points): 23 s on 16 vCPUs (Intel Xeon).", "Together these used 14 vCPU-minutes.", "Of these, the runs added for a study of the band edges with spin–orbit coupling (methods run: r²SCAN, r²SCAN+SOC) used 10 vCPU-minutes.", "A calculation may also rest on runs that weren't added for it."]}}